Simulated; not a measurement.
{"formula": "BaNb4O6", "space_group": "P4/mmm", "property": "phonon-limited electrical resistivity", "method": {"name": "Harmonic phonons and their coupling to the electrons by linear response in r²SCAN, without spin–orbit coupling, and then the Boltzmann equation, whose result our own script scales to the converged plasma energy", "program": "dft", "known_error": "In our tests it gave 0.35 to 1.6 times the measured resistivities of 37 compounds, and typically 0.85 times."}, "notes": ["The mesh of phonons stands for a supercell 12 Å wide. The electrons' smearing of 0.4 eV, with which the phonons were calculated, can hide a weak charge-density wave. For the sums over the Fermi surface, the phonons and their coupling were interpolated onto a much denser mesh.", "The resistivity that is given without an axis is the inverse of the conductivity's mean over directions, the mean free path is a mean too, and the plasma energy a root mean square.", "In our tests on 20 superconductors, λ in r²SCAN was typically 1.5 times the value inferred from experiment."], "caution": "Some of these results are doubtful; see the notes after them.", "values": {"resistivity_300K_microohm_cm": 26, "resistivity_by_axis_300K_microohm_cm": {"a": 25, "c": 27}, "resistivity_rise_300K_percent_per_K": 0.43, "resistivity_77K_microohm_cm": 2.1, "resistivity_of_8nm_wire_along_best_of_three_axes_300K_microohm_cm": 47, "current_weighted_mean_free_path_300K_nm": 10, "drude_lifetime_300K_fs": 18, "electronic_thermal_conductivity_by_wiedemann_franz_300K_W_per_m_K": 29, "plasma_energy_eV": 3.3, "plasma_energy_by_axis_eV": {"a": 3.5, "c": 2.9}, "root_mean_square_fermi_speed_1e6_m_per_s": 0.52, "states_of_both_spins_at_fermi_level_per_eV_per_atom": 0.2, "electron_phonon_coupling_lambda": 0.26, "transport_electron_phonon_coupling": 0.3, "phonon_energy_below_which_half_of_the_transport_coupling_lies_meV": 29, "phonon_energy_below_which_half_of_the_resistivity_at_77K_lies_meV": 22}, "structure": {"cell": {"a": 4.193, "c": 8.215}, "sites": [["Ba", "1a", 0, 0, 0], ["Nb", "2e", 0, 0.5, 0.5], ["Nb", "2h", 0.5, 0.5, 0.2536], ["O", "1b", 0, 0, 0.5], ["O", "1c", 0.5, 0.5, 0], ["O", "4i", 0, 0.5, 0.243]], "relaxed_in": "r²SCAN", "starting_structure": "a calculated one from the Materials Project"}, "ground_state": {"method": "r²SCAN", "program": "dft", "energy_above_hull_meV_per_atom": 0, "magnetic_order": "none"}, "notes_on_the_results": {"notes": ["In μΩ cm, the resistivity is 1207 times the transport coupling, λ_tr, over the square of the plasma energy in eV, times 0.86 for how fully 300 K excites the phonons, and times 0.89 for the rest: the current favours the states that scatter least, and the bands change within kT of the Fermi level. The rise with temperature and the value at 77 K are by Ziman's formula, which at 77 K lay 10 to 80% above the full Boltzmann equation in our tests.", "The wire is a square one along c, the best of three directions at right angles, whose walls scatter every electron diffusely. Wires in other directions may differ: in our two tests on cubic metals, they gave up to 7% more in NiAl, and about twice as much in ReO₃.", "The mean free path isn't scaled to the converged plasma energy, and its convergence with the mesh for the Fermi surface wasn't checked. With an eighth of the points on the mesh for the Fermi surface, the resistivity comes out 3% lower, and changes by up to 3% along single directions, and the wire's differs by 3%. The full mesh's density of states is within 3% of the converged one. The phonons' own mesh wasn't refined. At q = (0, 0, 0.5), q = (0.5, 0, 0.5) and q = (0.5, 0.5, 0.5) in the reciprocal axes of the cell that is given, where a distortion would double the primitive cell, the phonons are merely interpolated, so an instability there could be missed."]}, "run_times": {"this_property": ["r²SCAN single point, 2 runs (11 atoms): 6 s (64 k-points) and 17 s (576 k-points) on 4 vCPUs (AMD EPYC).", "r²SCAN relaxation (11 atoms, 294 k-points, 3 steps): 5 s on 16 vCPUs (AMD EPYC).", "r²SCAN DFPT electron–phonon coupling with its ground state, Boltzmann resistivity and Eliashberg equations (11 atoms, 216 k-points, 8-point q-mesh, 4,096-point fine k- and q-mesh): 26 min on 60 vCPUs (Intel Xeon).", "Together these used 26 vCPU-hours."]}}